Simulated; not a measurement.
{"formula": "In2TiO5", "space_group": "Cmcm", "property": "refractive index and optical absorption", "method": {"name": "r²SCAN by independent particles, moved to HSE06's gap, without excitons, local fields, phonons or spin–orbit coupling", "program": "dft", "known_error": "In our tests on 54 crystals with direct gaps over 1.2 eV, it missed the refractive index measured below the gap by 3% on average, while Abbe numbers were about a quarter too high, and absorption near the edge was often only half the measured."}, "notes": ["The onsets share the error of HSE06's gap. In our tests on 35 oxides of early transition metals to which it gave over 4 eV, HSE06's gap was always wider than the measured one, mostly an edge of absorption, by 1.0 eV on average.", "Coordinates of k are in the reciprocal axes of the conventional cell.", "The remaining notes are on the crystal's structure and ground state.", "In a wide-gap oxide of Ti, V, Nb, Ta, Mo or W, the gap in r²SCAN is typically 0 to 15% below the measured edge of absorption, by our tests."], "caution": "The crystal's structure or ground state is in some doubt; see the notes after the results.", "values": {"refractive_index_at_long_wavelengths": 2.03, "electronic_permittivity": 4.11, "refractive_index_at_589_nm": 2.09, "refractive_index_at_589_nm_by_polarisation": {"along a": 2.05, "along b": 2.1, "along c": 2.11}, "birefringence_at_long_wavelengths": 0.054, "birefringence_at_589_nm": 0.059, "abbe_number": 24, "onset_of_direct_absorption_at_1_per_μm_eV": 4.58, "onset_above_band_gap_eV": 0.41, "onset_of_direct_absorption_at_10_per_μm_eV": 4.8, "direct_absorption_at_589_nm_per_μm": 0, "efficiency_of_an_ideal_solar_cell_0.5_μm_thick_by_direct_absorption_percent": 0.0}, "structure": {"cell": {"a": 3.903, "b": 10.607, "c": 10.314}, "sites": [["In", "8f", 0, 0.1411, 0.0684], ["Ti", "4c", 0, 0.829, 0.25], ["O", "4c", 0, 0.2719, 0.25], ["O", "8f", 0, 0.05, 0.6221], ["O", "8f", 0, 0.2974, 0.5892]], "relaxed_in": "r²SCAN", "starting_structure": "a calculated one from the Open Quantum Materials Database"}, "ground_state": {"method": "r²SCAN", "program": "dft", "energy_above_hull_meV_per_atom": 66, "magnetic_order": "none"}, "notes_on_the_results": {"notes": ["Every transition is moved up by 1.02 eV, which makes the least direct gap 4.48 eV, as in HSE06. The band gap in HSE06 is 4.17 eV, and without phonons nothing is absorbed between the two.", "The transition across r²SCAN's least direct gap, at a point near k = (0, 0.11, 0), is weak: its Kane energy 2|p|²/m is 0.15 eV, as a mean over polarisations (0.00 along a, 0.00 along b and 0.46 along c). The first transition at that point whose mean Kane energy is 1 eV or more lies 0.16 eV higher.", "Some polarisation reaches 1 per μm at 4.55 eV, and at 4.71 eV all of them do, a spread of 0.16 eV. By axis, it is first reached at 4.71 eV along a, 4.58 eV along b and 4.55 eV along c.", "Up to 11 eV, the mean ε₂, smoothed, has peaks of 5.2 at 5.3 eV and 5.5 at 7.7 eV.", "The remaining notes are on the crystal's structure and ground state.", "Another structure of this formula, one from the Materials Project in space group Pnma, lies 65 meV per atom below the crystal."]}, "run_times": {"this_property": ["HSE06 single point with band energies (16 atoms, 24 k-points, bands at 5 k-points): 20 s on 16 vCPUs (AMD EPYC).", "r²SCAN single point with independent-particle optics, 2 runs (16 atoms, 80 k-points): 16 s (1 k-point for the optics, 36 empty bands) and 5.3 min (57 empty bands) on 4 vCPUs (AMD EPYC).", "Together these used 28 vCPU-minutes."]}}